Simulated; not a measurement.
{"formula": "Hf2Rh2BiAs", "space_group": "Pm", "property": "relaxed structure and formation energy", "method": {"name": "r²SCAN", "program": "dft", "known_error": "On compounds other than oxides and halides in our tests, it missed measured formation enthalpies by 0.06 eV per atom and volumes by 1.6% on average. Its competing phases and elements may have used any of our builds. Put on one zero, their energies agreed within 0.13 meV per atom in nine of ten, but about one magnetic run in fifty ended in another state."}, "notes": ["A learned potential took the relaxation's first steps, and DFT finished it. No distortion of lower symmetry was looked for, except any that an order of spins or orbitals brings, so the crystal may be unstable against one.", "The values with spin–orbit coupling rest on a further run, with no atom moved. All the others leave it out. In our tests on four compounds of Pb, formation energies lay 0.12 eV per atom below measured enthalpies on average without the coupling, and 0.03 below with it.", "The hull is built from a list of measured and predicted phases of these elements, in the same method. Most of those were relaxed by a learned potential and then loosely by DFT, which in a few left the potential's cell as it was.", "In our tests the cohesive energies of 22 transition metals missed by 0.4 eV per atom on average, and a compound carries its elements' errors in proportion.", "Without spin–orbit coupling, which lowers free atoms of Tl, Pb, Bi and Po, the cohesive energy is too high.", "A label such as Hf1 counts that element's sites, in the structure's order.", "Our list of phases has no other structure of this formula, so none was compared.", "Without spin–orbit coupling, the gap in r²SCAN of a compound of Pb, Bi or Po can be far wider than the real one, as it is in PbTe and Bi₂Te₃."], "caution": "Some of these results are doubtful; see the notes after them.", "structure": {"cell": {"a": 10.767, "b": 4.39, "c": 10.796, "beta": 109.54}, "sites": [["Hf", "1a", 0, 0, 0], ["Hf", "1a", 0.2404, 0, 0.754], ["Hf", "1a", 0.4913, 0, 0.5082], ["Hf", "1a", 0.7489, 0, 0.271], ["Hf", "1b", 0.1207, 0.5, 0.394], ["Hf", "1b", 0.3736, 0.5, 0.1343], ["Hf", "1b", 0.6125, 0.5, 0.8761], ["Hf", "1b", 0.874, 0.5, 0.6321], ["Rh", "1a", 0.0004, 0, 0.7545], ["Rh", "1a", 0.2418, 0, 0.5146], ["Rh", "1a", 0.5043, 0, 0.268], ["Rh", "1a", 0.7442, 0, 0.0067], ["Rh", "1b", 0.1229, 0.5, 0.1221], ["Rh", "1b", 0.3608, 0.5, 0.8743], ["Rh", "1b", 0.6099, 0.5, 0.6242], ["Rh", "1b", 0.8735, 0.5, 0.3946], ["Bi", "1a", 0.2444, 0, 0.2596], ["Bi", "1a", 0.494, 0, 0.0091], ["Bi", "1a", 0.7444, 0, 0.7549], ["Bi", "1b", 0.8723, 0.5, 0.1355], ["As", "1a", 0.9959, 0, 0.5109], ["As", "1b", 0.1206, 0.5, 0.8794], ["As", "1b", 0.3672, 0.5, 0.6327], ["As", "1b", 0.6214, 0.5, 0.3865]], "relaxed_in": "r²SCAN", "before_relaxation": {"source": "a calculated one from the Open Quantum Materials Database", "space_group": "Pm", "cell": {"a": 10.824, "b": 4.413, "c": 10.861, "beta": 109.55}, "sites": [["Hf", "1a", 0, 0, 0], ["Hf", "1a", 0.2405, 0, 0.754], ["Hf", "1a", 0.4915, 0, 0.5081], ["Hf", "1a", 0.7489, 0, 0.2713], ["Hf", "1b", 0.1208, 0.5, 0.3947], ["Hf", "1b", 0.3733, 0.5, 0.1342], ["Hf", "1b", 0.6124, 0.5, 0.8758], ["Hf", "1b", 0.8745, 0.5, 0.6324], ["Rh", "1a", 0.0008, 0, 0.7548], ["Rh", "1a", 0.2421, 0, 0.515], ["Rh", "1a", 0.5043, 0, 0.2682], ["Rh", "1a", 0.744, 0, 0.0064], ["Rh", "1b", 0.1228, 0.5, 0.1217], ["Rh", "1b", 0.3607, 0.5, 0.874], ["Rh", "1b", 0.61, 0.5, 0.6238], ["Rh", "1b", 0.8736, 0.5, 0.3951], ["Bi", "1a", 0.2441, 0, 0.2599], ["Bi", "1a", 0.4939, 0, 0.0092], ["Bi", "1a", 0.7446, 0, 0.7548], ["Bi", "1b", 0.8723, 0.5, 0.1359], ["As", "1a", 0.996, 0, 0.5112], ["As", "1b", 0.1207, 0.5, 0.8795], ["As", "1b", 0.3675, 0.5, 0.6326], ["As", "1b", 0.6215, 0.5, 0.3865]]}}, "values": {"formation_energy_eV_per_atom": -0.874, "energy_above_hull_meV_per_atom": 32, "cohesive_energy_eV_per_atom": 5.67, "band_gap_eV": 0.48, "gap_is_direct": true, "least_direct_gap_eV": 0.48, "density_g_per_cm3": 11.69, "volume_Å3_per_atom": 20.04, "magnetic_order": "none", "formation_energy_with_spin_orbit_eV_per_atom": -0.85, "band_gap_with_spin_orbit_eV": 0.47, "least_direct_gap_with_spin_orbit_eV": 0.47, "dimensions_of_bonding": 3, "is_polar": true, "nearest_neighbours_Å": {"Hf–Rh": 2.56, "Rh–As": 2.6, "Rh–Bi": 2.7}, "neighbours": {"Hf1": "4 Rh (1 at 2.65, 2 at 2.67 and 1 at 2.78 Å), 2 As at 3.05 Å and 4 Bi (1 at 3.12, 1 at 3.14 and 2 at 3.19 Å)", "Hf2": "4 Rh (2 at 2.59 and 2 at 2.66 Å), 5 As (1 at 3.03, 2 at 3.08 and 2 at 3.10 Å) and 1 Bi at 3.16 Å", "Hf3": "4 Rh (3 at 2.64 and 1 at 2.71 Å), 2 Bi at 3.08 and 3.11 Å and 4 As (2 at 3.10 and 2 at 3.12 Å)", "Hf4": "4 Rh (1 at 2.62, 2 at 2.68 and 1 at 2.84 Å), 3 As (1 at 3.03 and 2 at 3.07 Å) and 3 Bi (2 at 3.17 and 1 at 3.21 Å)", "Hf5": "4 Rh (3 at 2.66 and 1 at 2.94 Å), 3 As (1 at 3.02 and 2 at 3.06 Å) and 3 Bi (1 at 3.15 and 2 at 3.16 Å)", "Hf6": "4 Rh (1 at 2.66, 2 at 2.74 and 1 at 2.76 Å), 4 Bi (2 at 3.08 and 2 at 3.14 Å) and 2 As at 3.11 and 3.16 Å", "Hf7": "4 Rh (1 at 2.70, 1 at 2.71 and 2 at 2.73 Å), 1 As at 3.04 Å and 5 Bi (2 at 3.12, 2 at 3.13 and 1 at 3.23 Å)", "Hf8": "4 Rh (1 at 2.56, 2 at 2.69 and 1 at 2.82 Å), 4 As (3 at 3.07 and 1 at 3.10 Å) and 2 Bi at 3.12 Å", "Rh1, Rh2 and Rh8": "4 Hf at 2.56 to 2.71 Å, 3 As at 2.61 to 2.69 Å and 1 Bi at 2.76 to 2.79 Å", "Rh3, Rh6 and Rh7": "4 Hf at 2.62 to 2.82 Å, 2 As at 2.60 to 2.65 Å and 2 Bi at 2.75 to 2.77 Å", "Rh4": "4 Bi (1 at 2.70 and 3 at 2.72 Å) and 4 Hf (2 at 2.73, 1 at 2.78 and 1 at 2.84 Å)", "Rh5": "1 As at 2.61 Å, 4 Hf (1 at 2.66, 2 at 2.67 and 1 at 2.94 Å) and 3 Bi (2 at 2.73 and 1 at 2.75 Å)", "Bi1, Bi2, Bi3 and Bi4": "4 Rh at 2.70 to 2.79 Å and 6 Hf at 3.08 to 3.23 Å", "As1, As2, As3 and As4": "4 Rh at 2.60 to 2.69 Å and 6 Hf at 3.02 to 3.16 Å"}, "lowest_mixture_of_other_formulas": [{"formula": "HfRhAs", "space_group": "F-43m", "share_of_atoms": 0.5, "formation_energy_eV_per_atom": -1.073, "structure_is_from": "Alexandria"}, {"formula": "HfRhBi", "space_group": "F-43m", "share_of_atoms": 0.5, "formation_energy_eV_per_atom": -0.737, "structure_is_from": "Alexandria"}], "energy_above_that_mixture_meV_per_atom": 32}, "notes_on_the_results": {"notes": ["With a gap as narrow as this crystal's, r²SCAN can put the wrong valley lowest, as it does in Ge.", "Through its 1 to 5 As, each Hf shares faces with 0 to 2 Rh, edges with 0 to 8 Hf and 0 to 4 Rh, and corners with 5 to 12 Hf (Hf–As–Hf 90 to 180°) and 4 to 10 Rh. Through their 1 to 3 As, Rh1 to Rh3 and Rh5 to Rh8 each share a face with 0 to 1 Hf, edges with 0 to 3 Hf, and corners with 6 to 9 Hf and 3 to 9 Rh (Rh–As–Rh 107 to 113°). That count leaves out Bi.", "The formation energy is relative to hcp Hf, fcc Rh, rhombohedral Bi and black As (not its usual form).", "No moments survive from a start with parallel spins.", "The band gap is direct, at Γ.", "Spin–orbit coupling changes the gap by at most a third, and on average narrows the direct gaps by under a third of the least one, so the bands are taken not to be inverted by it. Its band edges weren't searched for again with spin–orbit coupling, so its gap with that may be too wide."]}, "run_times": {"relaxation_and_ground_state": ["The learned potential PET-MAD, first guess at the structure, which DFT may not use (24 atoms): 12 s on 4 vCPUs (AMD EPYC).", "r²SCAN single point, 3 runs (24 atoms): from 45 s (24 k-points, spin-polarised) to 65 s (96 k-points) on 16 vCPUs (Intel Xeon), summing to 2.8 min.", "r²SCAN single point (24 atoms, 24 k-points): 55 s on 4 vCPUs (Intel Xeon).", "r²SCAN relaxation (24 atoms, 40 k-points, 5 steps): 27 s on 16 vCPUs (AMD EPYC).", "r²SCAN single point with band energies, 2 runs (24 atoms, 48 k-points): 41 s (bands at 12 k-points) and 48 s (bands at 96 k-points) on 16 vCPUs.", "r²SCAN+SOC single point with band energies (24 atoms, 24 k-points, bands at 14 k-points): 1.7 min on 16 vCPUs (AMD EPYC).", "Together these used 1.8 vCPU-hours."]}}